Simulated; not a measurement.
{"formula": "Sc3Cu2Cd", "space_group": "P4/mmm", "property": "optical response and colour of a metal", "method": {"name": "r²SCAN", "program": "dft", "known_error": "In our tests on 21 metals, its reflectance near 633 nm missed the measured one by 4 percentage points in the median, but by 19 to 28 in copper, TiN and AuAl₂, and in an earlier test by 38 in VN."}, "notes": ["The spectrum is that of independent particles, without local fields or spin–orbit coupling. The free electrons' damping isn't calculated, but taken as 0.1 eV. The transitions between bands are smeared by 0.1 eV, and their lifetimes, which would smooth peaks and dips, are left out.", "A reflectance is a flat surface's at normal incidence, and the colour is that of its mirror reflection in daylight. They and ε are means over polarisations. The film is free-standing and has that mean ε, and the sunlight is AM1.5G. The sphere is far smaller than the wavelength, and a value for a range is a mean over photon energy.", "r²SCAN puts the filled d bands of Cu too high, so any transitions from them begin too low, in a true metal by some tenths of an eV.", "The lowest plasmon is taken as the first energy at which ε₁ rises through zero with an ε₂ under 2, or under 5 if that zero is sharp. The strongest peak of energy loss can lie far higher. Over 8 eV ε₁ often grazes zero, so the plasmon can be many eV wide, and another zero could have counted. Its energy hasn't been tested against measurement."], "structure": {"cell": {"a": 3.27, "c": 10.414}, "sites": [["Sc", "1a", 0, 0, 0], ["Sc", "2g", 0, 0, 0.3054], ["Cu", "2h", 0.5, 0.5, 0.1558], ["Cd", "1d", 0.5, 0.5, 0.5]], "relaxed_in": "r²SCAN", "starting_structure": "a calculated one from the Alexandria database"}, "values": {"unscreened_plasma_energy_of_free_electrons_eV": 4.91, "least_unscreened_plasma_energy_over_polarisations_eV": 4.77, "polarisation_of_plasmon_and_onset": "none, as they are those of the mean ε", "lowest_plasmon_eV": 12.67, "interband_onset_eV": null, "reflectance_percent": {"450 nm": 38, "550 nm": 40, "633 nm": 46, "650 nm": 47}, "permittivity_at_633_nm": {"ε1": -1.6, "ε2": 10}, "interband_ε2": {"0.5 eV": 48, "0.75 eV": 20, "1 eV": 11, "1.25 eV": 9.4, "1.5 eV": 11, "2 eV": 9.4, "3 eV": 8.6, "5 eV": 9.1}, "plasmonic_quality_−ε1/ε2_at_633_nm": 0.16, "colour_CIELAB": {"L*": 70, "a*": 3, "b*": 3, "C*": 5}, "sunlight_absorbed_by_an_opaque_piece_percent": 45, "daylight_through_a_10_nm_film_percent": 42, "width_of_hyperbolic_range_eV": 0.0, "absorption_of_a_small_sphere_in_water_um2_per_um3": {"400 to 700 nm": 23, "700 to 1350 nm": 10}, "mean_interband_ε2_from_800_to_2500_nm": 17}, "ground_state": {"method": "r²SCAN", "program": "dft", "energy_above_hull_meV_per_atom": 2, "magnetic_order": "none"}, "notes_on_the_results": {"notes": ["The free electrons' plasma energy is 4.91 eV (5.0 across c and 4.8 along c). The mean ε₁ first rises through zero at 2.17 eV, but with an ε₂ of 9.4 that is too damped to count as a plasmon. The lowest zero that is sharp, or has little loss, is the plasmon at 12.67 eV.", "Up to 8 eV, the mean ε₂ of the transitions between bands has a local peak of 11 at 6.0 eV. It is already over 1 at 0.3 eV, the lowest energy that is looked at, so no onset is given. A clear window, in which it stays under 1 just above the plasmon, is looked for only where the plasmon lies under 5 eV.", "At 633 nm, depending on the polarisation, it reflects 45% across c and 48% along c, a contrast of 3 points.", "The absorption of a small sphere of it in water has no strong, clear peak between 0.5 and 5 eV, but rises to 51 μm² per μm³ by 5 eV. The sphere's plasmon needs ε₁ near −3.5 and a small ε₂.", "From 4.93 eV to 5.64 eV, ε₁ is negative for one polarisation and positive for another, and that is the widest of several such stretches. But to count as hyperbolic it has to be larger in size than ε₂ in both, and no such range is 0.05 eV wide. Within that stretch it comes nearest at 5.28 eV, where ε is −1.6 + 8.6i across c and 1.1 + 8.3i along c."]}, "run_times": {"this_property": ["r²SCAN single point with independent-particle optics (6 atoms, 588 k-points, 147-point k-mesh for the optics, 96 bands, k·p interpolation between the k-points): 36 s on 4 vCPUs (Intel Xeon)."]}}